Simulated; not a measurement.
{"formula": "BeSiN2", "space_group": "Pna2_1", "property": "a first look at the mean thermal expansion and, from orthorhombic up, each axis's", "method": {"name": "quasi-harmonic phonons in a learned potential, starting from the crystal as relaxed in r²SCAN", "program": "the learned potential PET-OMat", "settings": {"potential": "PET-OMat"}, "run_in": "PET-OMat", "by_quantity": ["bulk modulus: PET-OMat, Reuss's bound at 300 K, on a structure that the potential relaxed and DFT didn't", "Grüneisen parameter: PET-OMat, quasi-harmonic to first order, on a structure that the potential relaxed and DFT didn't, at 300 K", "heat capacity: PET-OMat, quasi-harmonic to first order, at constant pressure, on a structure that the potential relaxed and DFT didn't, at 300 K", "linear thermal expansion: PET-OMat, quasi-harmonic to first order, on a structure that the potential relaxed and DFT didn't, at 300 K; a mean over directions", "mean linear thermal expansion: PET-OMat, quasi-harmonic to first order, on a structure that the potential relaxed and DFT didn't; a mean over directions"], "in_general": "The potential, not DFT, relaxes the crystal, whose phonons are calculated with it pulled and pushed. Grüneisen's relation gives the expansion, at the volume of 0 K. A potential's phonons can change erratically with strain. Which axis expands most is often wrong. The potential gives the forces and stresses. Our own scripts relax the crystal and take its compliance and force constants by finite differences, phonopy interpolates those, and the scripts sum over the modes.", "caveats": ["This first-order formula was chosen here over the full quasi-harmonic one because it matched measured expansions better, and this crystal may have been among those compared."]}, "caution": "Some of these results are doubtful; see the notes after them.", "structure": {"cell": {"a": 4.971, "b": 5.741, "c": 4.673}, "sites": [["Be", "4a", 0.083, 0.1253, 0], ["Si", "4a", 0.0851, 0.6251, -0.0003], ["N", "4a", 0.0847, 0.1281, 0.3795], ["N", "4a", 0.0791, 0.6221, 0.374]], "relaxed_in": "r²SCAN", "starting_structure": "a measured one from the Crystallography Open Database"}, "values": {"mean_linear_thermal_expansion_at_300_K_by_a_learned_potential_in_10⁻⁶/K": 2.6, "mean_linear_thermal_expansion_from_300_to_1000_K_by_a_learned_potential_in_10⁻⁶/K": 4.6, "mean_Grüneisen_parameter_at_300_K_by_a_learned_potential": 0.66, "thermal_pressure_coefficient_at_300_K_by_a_learned_potential_in_MPa/K": 1.69, "Reuss_bulk_modulus_at_300_K_by_a_learned_potential_in_GPa": "217.5 (and 222.3 at 0 K without vibrations)", "heat_capacity_at_constant_pressure_at_300_K_by_a_learned_potential_in_J/(K·mol_of_atoms)": 13.3, "thermal_expansion_along_a_at_300_K_by_a_learned_potential_in_10⁻⁶/K": 2.5, "thermal_expansion_along_b_at_300_K_by_a_learned_potential_in_10⁻⁶/K": 3.6, "thermal_expansion_along_c_at_300_K_by_a_learned_potential_in_10⁻⁶/K": 1.6}, "notes_on_the_results": {"notes": ["Thermal expansion, quasi-harmonic to first order, in the learned potential PET-OMat, which learned PBE. The potential itself relaxed the crystal, to 8.51 Å³ per atom, and every value here is for that structure, which DFT didn't relax. The phonons are on a dense mesh, with the crystal pulled and pushed a little. The axes are those of its cell in Pna2_1, with a = 5.00, b = 5.78 and c = 4.70 Å. The values along them are very unsure: the length of our pulls alone can part two equivalent directions by 10 × 10⁻⁶/K, as it did when hcp Zr was treated as orthorhombic. It leaves out electrons, spins, defects, melting and other changes of phase, and any anharmonicity beyond the modes' shift with strain.", "At 300 K the mean linear coefficient is 2.6 × 10⁻⁶/K: 2.5 along a, 3.6 along b and 1.6 along c. The mean coefficient is 0.1 at 100 K, 1.1 at 200 K, 3.6 at 400 K, 4.3 at 500 K, 5.0 at 700 K, 5.4 at 1000 K and 5.6 at 1300 K, and averages 4.6 from 300 to 1000 K. The modes and the stiffness are kept as at 0 K, so a real crystal's coefficient usually rises further when hot.", "At 300 K the coefficient is the mean Grüneisen parameter, 0.66, times the heat capacity, 2.57 J/(K cm³), over three times the bulk modulus, 217.9 GPa by Reuss's bound, all at the volume that zero-point motion gives at 0 K. The first two multiply to the thermal pressure coefficient, by which the pressure rises at fixed volume: 1.69 MPa/K.", "The lowest third of the modes, at 360 cm⁻¹ on average and with 42% of their kinetic energy on Si, have a Grüneisen parameter of 0.12, and add 0.2 × 10⁻⁶/K to the mean coefficient. For the middle third (616 cm⁻¹, 47% on Be) those are 1.29 and 1.6, and for the highest (829 cm⁻¹, 67% on N) 0.97 and 0.7.", "If the cell were held, the thermal pressure would grow by 1.79 along a, 2.07 along b and 1.22 along c, in MPa/K. The compliances that turn that into strain, at the volume of 0 K, are S₁₁ = 2.22, S₂₂ = 2.36, S₃₃ = 2.05, S₁₂ = −0.56, S₁₃ = −0.23 and S₂₃ = −0.24 per TPa.", "Zero-point motion changes the static crystal's volume by +0.88%, and warming to 300 K by a further +0.07%. That takes the bulk modulus from the static crystal's 222.3 GPa to 217.5. The heat capacity at 300 K is 13.3 J/(K·mol of atoms) at constant volume, and 13.3 at constant pressure."], "on_the_method": {"caveats": ["The phonons are on a dense mesh, with the crystal pulled and pushed a little. The axes are those of its cell in Pna2_1, with a = 5.00, b = 5.78 and c = 4.70 Å. The values along them are very unsure: the length of our pulls alone can part two equivalent directions by 10 × 10⁻⁶/K, as it did when hcp Zr was treated as orthorhombic. It leaves out electrons, spins, defects, melting and other changes of phase, and any anharmonicity beyond the modes' shift with strain."]}}, "run_times": {"this_calculation": ["The learned potential PET-OMat, relaxation (16 atoms): 14 s on 4 vCPUs (AMD EPYC).", "The learned potential PET-OMat, relaxation, and quasi-harmonic phonons in supercells (16-atom unit cell): 4.3 min on 4 vCPUs (AMD EPYC).", "Together these used 18 vCPU-minutes."]}}